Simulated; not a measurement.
{"formula": "C11H14BrNO3S", "space_group": "P-1", "property": "band gap under pressure", "method": {"name": "r²SCAN+rVV10, from cells of slightly less and more volume with the shape and atoms relaxed, at 0 K", "program": "dft", "known_error": "In our tests of r²SCAN on nine mostly stiff crystals without moments, the gap's dE/d ln V was on average 1.0 eV from the measured one and its dE/dP 7 meV per GPa, though a soft crystal's error per GPa can be many times that."}, "notes": ["Its molecules, chains or layers are only weakly bound to one another, so the modulus, and any slope per GPa, is rough.", "The remaining notes are on the crystal's structure and ground state.", "In a crystal of molecules, the gap in r²SCAN+rVV10 was typically 35 to 45% narrower than by G₀W₀ in our tests."], "caution": "Some of these results are doubtful; see the notes after them.", "values": {"gap_slope_with_pressure_meV_per_GPa": -78.3, "gap_slope_with_log_volume_eV": 0.86, "least_direct_gap_slope_with_log_volume_eV": 0.61, "hydrostatic_bulk_modulus_GPa": 11.0}, "structure": {"cell": {"a": 5.792, "b": 10.788, "c": 10.788, "alpha": 67.94, "beta": 79.37, "gamma": 87.62}, "sites": [["C", "2i", 0.0023, 0.2049, 0.1658], ["C", "2i", 0.0132, 0.594, 0.7895], ["C", "2i", 0.0921, 0.2854, 0.221], ["C", "2i", 0.1525, 0.1705, 0.5964], ["C", "2i", 0.1921, 0.7539, 0.8966], ["C", "2i", 0.2079, 0.5518, 0.8514], ["C", "2i", 0.2993, 0.634, 0.9046], ["C", "2i", 0.4227, 0.7961, 0.5109], ["C", "2i", 0.4038, 0.1759, 0.6219], ["C", "2i", 0.4305, 0.285, 0.6774], ["C", "2i", 0.4522, 0.0397, 0.7245], ["H", "2i", 0.0199, 0.1529, 0.6879], ["H", "2i", 0.0865, 0.1119, 0.1718], ["H", "2i", 0.119, 0.2669, 0.5204], ["H", "2i", 0.1323, 0.0928, 0.5568], ["H", "2i", 0.2423, 0.2532, 0.2705], ["H", "2i", 0.191, 0.068, 0.8752], ["H", "2i", 0.2421, 0.7937, 0.4963], ["H", "2i", 0.2871, 0.4573, 0.858], ["H", "2i", 0.3001, 0.2743, 0.768], ["H", "2i", 0.4528, 0.6064, 0.9519], ["H", "2i", 0.4089, 0.3827, 0.5995], ["H", "2i", 0.3955, 0.7172, 0.2965], ["H", "2i", 0.4397, 0.8714, 0.5537], ["H", "2i", 0.459, 0.6986, 0.5841], ["O", "2i", 0.1167, 0.8647, 0.079], ["O", "2i", 0.4089, 0.0386, 0.3016], ["O", "2i", 0.5235, 0.8084, 0.003], ["N", "2i", 0.3173, 0.0066, 0.8538], ["S", "2i", 0.2977, 0.8539, 0.9721], ["Br", "2i", 0.117, 0.5166, 0.283]], "relaxed_in": "r²SCAN+rVV10", "starting_structure": "a measured one from the Crystallography Open Database"}, "ground_state": {"method": "r²SCAN+rVV10", "program": "dft", "energy_above_hull_meV_per_atom": 221, "band_gap_eV": 3.91, "magnetic_order": "none"}, "notes_on_the_results": {"notes": ["With 2% less and more volume (steps of 0.02 in ln V), and the shape and atoms relaxed, the pressure changes by +0.24 and −0.20 GPa, which is a bulk modulus of 11.0 GPa. Each 1% of volume changes a by 0.41%, b by 0.26% and c by 0.30%, and the angles too.", "The r²SCAN+rVV10 gap changes by −18 meV when squeezed and by +17 meV when stretched, so dE/d ln V is 0.86 eV and dE/dP is −78.3 meV per GPa.", "The least direct gap changes by −13 meV when squeezed and by +12 meV when stretched, so its dE/d ln V is 0.61 eV and its dE/dP is −55.7 meV per GPa.", "A slope of under 1 eV in the volume is within the method's error, so even its sign is unsure.", "The remaining notes are on the crystal's structure and ground state.", "Its volume ends 8% smaller than in the measured structure from which it began. The calculation leaves out thermal and zero-point expansion."]}, "run_times": {"this_property": ["r²SCAN+rVV10 relaxation in a fixed cell, 11 runs (62 atoms, 72 k-points): from 26 s (5 steps) to 2.9 min (10 steps) on 16 vCPUs, summing to 18 min.", "r²SCAN+rVV10 single point with band energies, 3 runs (62 atoms, 16 k-points): from 11 s (bands at 51 k-points) to 25 s (bands at 40 k-points) on 16 vCPUs, summing to 53 s.", "Together these used 5.1 vCPU-hours."]}}